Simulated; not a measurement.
{"formula": "CaMgSi2O6", "space_group": "C2/c", "property": "the electronic and static permittivities, Born charges and optical vibrations at Γ", "method": {"name": "the dielectric response, starting from the crystal as relaxed in BLYP", "program": "our DFT code", "run_in": "BLYP", "as_run": ["Our DFT code calculated the response to a field and the vibrations at Γ by perturbation theory in BLYP, for the relaxed crystal."], "by_quantity": ["birefringence: BLYP, of the electrons alone, at long wavelengths; in size", "refractive index: BLYP, of the electrons alone, at long wavelengths"], "in_general": "Perturbation theory gives the electronic permittivity and, except in most magnets, the Born charges. Where it can't take the ground state's functional, another stands in. Harmonic vibrations give the ions' part. Against measurements, r²SCAN's electronic permittivity was typically 5% off (HSE06's 2%), at worst 31% high or 66% low, and the top frequency 3%. Across 120 crystals, r²SCAN's static permittivity was typically 4% off below 20, and 21% above. Our DFT code gives the electrons' response and force constants. A repeat uses VASP. Our own scripts take slopes where runs give only forces or Berry phases, impose symmetry and sum rules, find the modes, and apply Gonze and Lee's formulas."}, "notes": ["Our DFT code calculated the response to a field and the vibrations at Γ by perturbation theory in BLYP, for the relaxed crystal."], "values": {"electronic_permittivity": 2.92, "static_permittivity": 8.9, "refractive_index": 1.709, "birefringence": 0.041, "lowest_optical_vibration_at_Γ_in_cm⁻¹": 105, "highest_vibration_at_Γ_without_the_longitudinal_shift_in_cm⁻¹": 1009, "highest_vibration_at_Γ_with_the_longitudinal_shift_in_cm⁻¹": 1072}, "structure": {"cell": {"a": 9.981, "b": 9.101, "c": 5.382, "beta": 106.97}, "sites": [["Ca", "4e", 0, 0.2039, 0.25], ["Mg", "4e", 0, 0.5941, 0.25], ["Si", "8f", 0.2138, 0.0924, 0.7647], ["O", "8f", 0.1162, 0.4122, 0.1427], ["O", "8f", 0.1365, 0.2472, 0.6815], ["O", "8f", 0.1517, 0.0115, -0.0089]], "relaxed_in": "BLYP", "starting_structure": "a measured one from the Crystallography Open Database"}, "notes_on_the_results": {"notes": ["Electronic permittivity ε∞, with the ions held: 2.90 along b, and from 2.86 to 3.00 in the plane of a and c, with a mean of 2.92. Well below the gap and above the vibrations, the mean gives a refractive index of 1.709, and the birefringence is 0.041.", "Born charges in e, as means over directions: Ca +2.44 (principal values +2.26, +2.38 and +2.67), Mg +2.19, Si +3.17, O1 −1.80 (principal values −2.26, −1.61 and −1.54), O2 −1.79 (principal values −2.25, −1.75 and −1.36), O3 −1.89 (principal values −2.88, −1.45 and −1.34).", "Static permittivity, with the ions free and the cell held: 8.40 along b, and from 7.87 to 10.3 in the plane of a and c, with a mean of 8.87. Of the 5.95 that the ions add to the mean, 0.93 comes from the vibration at 121 cm⁻¹ (kinetic energy 50% Ca and 38% O), 0.89 from that at 200 cm⁻¹ (47% Ca and 38% O) and 0.87 from that at 429 cm⁻¹ (62% O and 33% Si). The polar vibrations' mean frequency, weighted by what each adds and taken over inverse squares, is 214 cm⁻¹.", "Optical vibrations at Γ, without the longitudinal shift, run from 105 to 1009 cm⁻¹, and number 57. The lowest one's kinetic energy is 82% Ca, and the highest one's 57% O and 43% Si. With the field that a long polar wave brings, the highest frequency in any direction is 1072 cm⁻¹."]}, "run_times": {"this_calculation": ["Our DFT code, BLYP DFPT Γ-point phonons, permittivity and Born charges with their ground state (20 atoms, 40 k-points, 96-point k-mesh for the field's response in a reduced basis): 5.0 min on 16 vCPUs (Intel Xeon)."]}}